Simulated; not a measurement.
{"formula": "AgSn2SbSe4", "space_group": "P2/m", "property": "Mössbauer parameters", "of": {"nucleus": "121Sb"}, "method": {"name": "r²SCAN+rVV10", "program": "dft", "known_error": "In our tests its isomer shifts missed 16 measured ones by 0.5 mm/s on average, and its quadrupole couplings missed 83 measured ones of various elements, three of them Sb's, by 10% in the median."}, "notes": ["The parameters are for atoms at rest. Velocities are for the γ ray of 37.13 keV. The coupling is eQVzz, for the ground level's tabulated quadrupole moment Q of −543 mb (Stone, IAEA, INDC(NDS)-0833, 2021).", "The isomer shift is against InSb, from the density at the nucleus by a straight line that is fitted to the measured shifts of 16 sites. In our tests that line put InSb itself at +0.47 mm/s, and not at zero. How well it ranks similar crystals hasn't been tested.", "Spin–orbit coupling is left out, which can move the gradients at and beside Sn and Sb. In our tests it moved some heavy elements' by next to nothing, and Bi's in Bi₂Se₃ by over half.", "The remaining notes are on the crystal's structure and ground state.", "r²SCAN+rVV10 puts Cu's and Ag's filled d levels too high, so such a compound's gap is typically 0.6 to 1.1 eV too narrow, and can close."], "caution": "Some of these results are doubtful; see the notes after them.", "structure": {"cell": {"a": 7.079, "b": 4.188, "c": 7.126, "beta": 109.4}, "sites": [["Ag", "1a", 0, 0, 0], ["Sn", "1e", 0.5, 0.5, 0], ["Sn", "1g", 0.5, 0, 0.5], ["Sb", "1f", 0, 0.5, 0.5], ["Se", "2m", 0.2392, 0, 0.7535], ["Se", "2n", 0.2393, 0.5, 0.2441]], "relaxed_in": "r²SCAN+rVV10", "starting_structure": "a calculated one from the Alexandria database"}, "values": {"sites": {"Sb": {"isomer_shift_mm_per_s": -6.64, "quadrupole_coupling_mm_per_s": 1.24, "Vzz_1e21_V_per_m2": -2.84, "asymmetry": 0.67, "Vzz_axis": "along a"}}}, "ground_state": {"method": "r²SCAN+rVV10", "program": "dft", "energy_above_hull_meV_per_atom": 51, "magnetic_order": "none"}, "notes_on_the_results": {"notes": ["At Sb, a coarser mesh of k-points changes the quadrupole coupling by 0.14 mm/s.", "By Löwdin's projections, Sb's valence shell holds 1.91 s and 2.53 p electrons, of which the p orbital along the axis of Vzz holds 0.86 electrons, and the two across it 0.84 each on average. These counts move charge from anions to cations, so they compare only between sites with like neighbours, and to about 0.03 electron. In our tests an imbalance of under 0.2 electron followed the gradient poorly. In a few test crystals an s electron was worth about −19 mm/s of shift, and a p electron +1."]}, "run_times": {"this_property": ["r²SCAN+rVV10 single point with electric field gradients, 2 runs (8 atoms): 23 s (972 k-points) and 33 s (1,920 k-points) on 16 vCPUs (AMD EPYC).", "r²SCAN+rVV10 single point (8 atoms, 420 k-points): 17 s on 16 vCPUs (AMD EPYC).", "Together these used 19 vCPU-minutes."]}}